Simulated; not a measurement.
{"material": "amorphous La₈₁Si₁₉ oxide", "family": "amorphous high-κ oxides", "design": {"base": "La", "second": "Si", "second_percent": 19, "third": null, "third_percent": 0, "fourth": null, "fourth_percent": 0, "nitrogen": 0}, "nominal_atomic_percent": {"La": 31.21, "O": 61.46, "Si": 7.32}, "method": "One cell of this glass, which learned potentials quenched from the melt and DFT then relaxed. One cell's values scatter about the glass's. Springs kept the hot anions from pairing. So fast a quench leaves more disorder than a real glass has, and the composition may really crystallise or unmix. VASP then calculated the cells in r²SCAN+rVV10 at one k-point, without spin. A cell counts as relaxed if no force is over 0.15 eV/Å. A learned potential proposes how the ions follow a strain or a field, and directions in which it slides are pinned. That can leave one cell's modulus a fifth too high. The moduli are Voigt's averages, an upper bound. Neighbours are counted within 1.32 times the cation's usual distance to its three nearest anions, and their means are over the cations. The mean bond length averages each kind of bond's median. The formation energy is from the elements' crystals and molecules, whose runs had their own cutoff and k-meshes, with no correction. The electrons' responses are plain r²SCAN's. The spectrum is of independent electrons on a finer mesh, with the empty bands raised by HSE06's shift. Tauc's line is fitted where α is 30,000 to 200,000 per cm, and no gap is given where it ends well below the cells' lowest transitions. The index is at 633 nm, from ε∞ in a finite field, with that spectrum's dispersion.", "check_against_measurements": {"summary": "Against measurements on dense films and bulk glasses of oxides and oxynitrides, this method's mean error, and its root-mean-square error in a change, were: density 1% low and 5% (45 cases); Young's modulus 18% low and 21% (29 cases); index 1% high and 3% (34 cases); dielectric constant κ 3% low and 37% (76 cases); Tauc gap 13% low and 23% (31 cases, and 1 with no value). Over amorphous materials of all sorts, they were 1% high and 2% for 50 bond lengths, and 1% high and 13% for 53 coordination numbers. No formation energy or thermal conductivity was compared.", "properties": {"density": {"bar": "met", "least_change_taken_as_resolved": "12%"}, "Young's modulus": {"bar": "missed, with an error in a change of 21% (23% among films), against a bar of 11% and 64% for predicting no change", "least_change_taken_as_resolved": "26%"}, "refractive index": {"bar": "missed, with an error in a change of 4.1% among films, against a bar of 3.5% and 19% for predicting no change", "least_change_taken_as_resolved": "7%"}, "dielectric constant κ": {"bar": "missed, with an error in a change of 37% (45% among films), against a bar of 15% and 90% for predicting no change", "least_change_taken_as_resolved": "57%"}, "Tauc gap": {"bar": "missed, with an error in a change of 23%, against a bar of 9% and 39% for predicting no change", "least_change_taken_as_resolved": "26%"}, "mean bond length": {"bar": "missed, with an error in a change of 2.7% among films, against a bar of 2% and 22% for predicting no change", "least_change_taken_as_resolved": "4%"}, "mean coordination number": {"bar": "missed, with an error in a change of 13% (15% among films), against a bar of 10% and 69% for predicting no change", "least_change_taken_as_resolved": "17%"}}}, "known_limit": "In the comparison with measurements, five of nine films with much La or Zr had a calculated κ of 1.6 to 1.8 times the measured one, though two of LaLuO₃ had a third too little. So a rise in κ that comes from adding either may not be real.", "atoms_in_the_cell": {"La": 32, "O": 64, "Si": 8}, "density_g_per_cm3": 5.787, "youngs_modulus_gpa": 72.972, "mean_coordination": 6.3, "mean_bond_length_angstrom": 2.39, "formation_energy_ev_per_atom": -3.593, "static_dielectric_constant": 22.181, "refractive_index": 1.997, "tauc_gap_ev": 5.178, "bulk_modulus_gpa": 74.124, "shear_modulus_gpa": 27.312, "electronic_dielectric_constant": 3.872, "hse06_gap_between_levels_at_gamma_ev": 4.863, "failures": [], "structure_from_the_learned_potential": {"cubic_cell_side_angstrom": 11.811, "positions_angstrom": {"La": [[7.764, 10.286, 2.807], [7.066, 11.438, 6.63], [9.598, 1.396, 4.685], [4.08, 10.239, 4.27], [11.674, 3.128, 6.731], [7.248, 11.065, 10.279], [10.052, 0.637, 1.095], [9.428, 8.644, 5.504], [0.273, 4.524, 3.418], [2.93, 1.506, 5.723], [9.287, 2.166, 9.165], [4.13, 8.471, 11.391], [2.837, 7.258, 2.592], [7.29, 5.839, 2.404], [3.175, 3.446, 1.169], [0.172, 11.55, 7.57], [0.966, 7.301, 5.961], [7.648, 4.522, 6.365], [0.551, 10.649, 4.327], [10.969, 7.845, 2.184], [6.032, 1.899, 3.886], [10.338, 8.663, 8.924], [5.565, 2.414, 8.86], [6.315, 7.968, 8.064], [2.545, 4.157, 8.727], [6.962, 2.574, 0.291], [0.796, 6.097, 11.459], [4.103, 5.012, 5.462], [4.537, 11.624, 0.911], [8.072, 5.737, 10.357], [0.842, 10.531, 11.55], [3.616, 10.908, 8.481]], "O": [[10.476, 6.923, 7.164], [10.861, 5.448, 1.373], [7.741, 6.221, 8.256], [10.351, 9.709, 3.256], [5.665, 6.628, 10.322], [1.949, 8.796, 4.272], [2.599, 0.165, 3.48], [5.809, 9.069, 5.495], [7.568, 7.823, 3.962], [0.389, 0.032, 2.161], [11.121, 6.874, 4.211], [3.019, 6.399, 7.33], [1.266, 8.054, 0.847], [0.436, 5.208, 7.982], [8.316, 0.912, 2.603], [4.41, 4.14, 10.563], [8.42, 9.283, 7.525], [10.178, 1.187, 7.217], [5.534, 3.946, 7.092], [2.503, 1.024, 0.934], [0.056, 1.188, 11.365], [8.617, 7.746, 1.181], [10.422, 3.604, 4.938], [2.073, 5.84, 4.446], [5.138, 2.193, 1.647], [2.5, 6.458, 9.893], [1.58, 3.581, 11.042], [10.797, 3.604, 11.21], [2.221, 3.59, 6.537], [5.036, 0.324, 5.552], [10.637, 8.671, 11.56], [5.828, 10.387, 8.413], [2.875, 10.459, 10.751], [3.794, 9.358, 1.868], [8.302, 8.521, 10.384], [7.474, 3.534, 9.905], [1.287, 8.224, 8.264], [6.245, 4.973, 0.432], [3.991, 6.164, 0.537], [2.348, 11.015, 6.502], [8.515, 10.863, 4.919], [8.638, 4.322, 0.803], [8.738, 10.33, 0.521], [5.785, 9.946, 11.611], [7.689, 2.018, 5.634], [3.471, 1.525, 8.252], [5.744, 11.314, 2.947], [9.794, 4.346, 7.928], [6.969, 4.426, 3.998], [0.235, 2.483, 9.097], [5.715, 0.948, 10.893], [6.268, 6.573, 6.0], [7.406, 0.972, 8.522], [5.071, 7.031, 3.73], [1.549, 2.528, 2.788], [10.501, 6.279, 9.719], [10.578, 2.874, 1.96], [4.121, 3.056, 4.346], [1.716, 5.255, 1.66], [11.465, 10.589, 9.594], [11.336, 9.676, 6.308], [8.674, 1.153, 11.184], [3.905, 8.438, 8.823], [0.389, 1.0, 5.431]], "Si": [[6.152, 7.643, 4.789], [5.022, 5.477, 11.282], [1.718, 0.98, 2.352], [0.299, 2.627, 10.712], [2.658, 7.416, 8.569], [10.206, 4.026, 0.915], [10.707, 5.679, 8.205], [9.023, 8.802, 0.006]]}}, "structure_relaxed_by_dft": {"cubic_cell_side_angstrom": 11.778, "positions_angstrom": {"La": [[7.711, 10.247, 2.752], [7.068, 11.381, 6.606], [9.56, 1.433, 4.632], [4.061, 10.197, 4.282], [11.641, 3.14, 6.696], [7.242, 11.016, 10.271], [10.029, 0.621, 1.088], [9.405, 8.627, 5.463], [0.28, 4.508, 3.396], [2.92, 1.53, 5.688], [9.267, 2.15, 9.13], [4.135, 8.453, 11.347], [2.825, 7.252, 2.569], [7.269, 5.828, 2.394], [3.159, 3.431, 1.152], [0.195, 11.601, 7.597], [0.959, 7.272, 5.958], [7.62, 4.505, 6.38], [0.549, 10.628, 4.362], [10.952, 7.831, 2.175], [6.004, 1.896, 3.873], [10.348, 8.648, 8.866], [5.556, 2.365, 8.836], [6.314, 7.942, 8.067], [2.57, 4.098, 8.697], [6.956, 2.552, 0.297], [0.777, 6.091, 11.381], [4.092, 5.029, 5.437], [4.504, 11.589, 0.909], [8.063, 5.718, 10.348], [0.861, 10.464, 11.548], [3.605, 10.887, 8.449]], "O": [[10.462, 6.882, 7.134], [10.841, 5.437, 1.355], [7.746, 6.196, 8.235], [10.324, 9.681, 3.258], [5.656, 6.609, 10.273], [1.922, 8.776, 4.264], [2.597, 0.164, 3.47], [5.8, 9.067, 5.517], [7.524, 7.822, 3.929], [0.37, 0.022, 2.176], [11.057, 6.884, 4.211], [3.019, 6.399, 7.287], [1.292, 8.052, 0.785], [0.453, 5.171, 8.018], [8.248, 0.943, 2.538], [4.402, 4.11, 10.554], [8.398, 9.264, 7.492], [10.142, 1.187, 7.164], [5.469, 3.933, 7.105], [2.475, 1.025, 0.925], [0.052, 1.166, 11.343], [8.589, 7.703, 1.164], [10.375, 3.633, 4.917], [2.038, 5.826, 4.434], [5.115, 2.192, 1.629], [2.554, 6.404, 9.879], [1.578, 3.552, 10.984], [10.763, 3.587, 11.153], [2.201, 3.603, 6.494], [5.015, 0.333, 5.598], [10.631, 8.613, 11.508], [5.808, 10.359, 8.428], [2.892, 10.445, 10.723], [3.762, 9.352, 1.868], [8.279, 8.491, 10.329], [7.453, 3.512, 9.851], [1.248, 8.15, 8.304], [6.254, 4.96, 0.418], [4.014, 6.169, 0.559], [2.329, 10.972, 6.459], [8.473, 10.85, 4.856], [8.612, 4.309, 0.793], [8.758, 10.29, 0.505], [5.82, 9.887, 11.667], [7.672, 2.033, 5.626], [3.4, 1.547, 8.242], [5.709, 11.276, 2.964], [9.767, 4.322, 7.916], [6.924, 4.434, 4.004], [0.227, 2.409, 9.046], [5.697, 0.914, 10.864], [6.271, 6.563, 5.995], [7.4, 0.95, 8.494], [4.995, 7.067, 3.769], [1.531, 2.523, 2.804], [10.477, 6.271, 9.711], [10.554, 2.855, 1.951], [4.095, 3.071, 4.302], [1.714, 5.246, 1.638], [11.475, 10.568, 9.568], [11.288, 9.671, 6.35], [8.656, 1.132, 11.145], [3.882, 8.426, 8.795], [0.398, 1.042, 5.408]], "Si": [[6.13, 7.642, 4.793], [5.015, 5.464, 11.25], [1.697, 0.979, 2.351], [0.296, 2.594, 10.664], [2.653, 7.376, 8.559], [10.184, 4.011, 0.903], [10.685, 5.654, 8.204], [9.013, 8.755, 11.76]]}}, "run_times": ["melt and quench on the learned potential PET-MAD-S 1.6 (with VASP's single points, to correct its pressure), 6 runs (101 to 104 atoms): 4,390 to 8,163 s each on 4 vCPUs (AMD EPYC, Intel Xeon).", "r²SCAN+rVV10 relaxation in VASP, 6 runs (101 to 104 atoms): 681 to 1,294 s each on 16 vCPUs (AMD EPYC, Intel Xeon).", "r²SCAN response to a field in VASP, 4 runs (101 to 104 atoms): 1,771 to 5,087 s each on 16 vCPUs (AMD EPYC, Intel Xeon).", "r²SCAN+rVV10 force constants in VASP, 4 runs (101 to 104 atoms): 1,684 to 2,998 s each on 16 vCPUs (AMD EPYC, Intel Xeon).", "r²SCAN+rVV10 elastic constants in VASP, 6 runs (101 to 104 atoms): 2,502 to 3,332 s each on 16 vCPUs (AMD EPYC, Intel Xeon).", "HSE06 levels in VASP, 4 runs (101 to 104 atoms): 468 to 541 s each on 16 vCPUs (AMD EPYC, Intel Xeon).", "r²SCAN optical spectrum in VASP, 4 runs (101 to 104 atoms): 1,383 to 2,120 s each on 16 vCPUs (AMD EPYC, Intel Xeon).", "r²SCAN response to a field in VASP (again, by damped steps, as the Born charges had missed their sum rule) (104 atoms): 7,327 s on 16 vCPUs (AMD EPYC)."]}